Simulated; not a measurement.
{"material": "amorphous Fe₆₉P₁₇Ti₁₄", "nominal_atomic_percent": {"Fe": 69.0, "P": 17.0, "Ti": 14.0}, "how_its_cells_were_made": "The learned potential PET-OMat-S 1.0 cooled 4 melts of about 100 atoms (starting temperature 1600 to 1700 K) at 18 to 19 K/ps, with its pressure corrected to DFT's, to 45% of their starting temperature, and then to 300 K in a few ps. VASP, in r²SCAN at one k-point, with collinear spin from a ferromagnetic start, then relaxed each glass's atoms and volume at 0 K. So fast a quench leaves more disorder than a real glass has, and the composition may really crystallise or unmix.", "cell": "Number 1 of 4. One cell's values scatter about the glass's.", "atoms_in_the_cell": {"Fe": 67, "P": 16, "Ti": 14}, "structure": {"method": "A learned potential's quench, relaxed in r²SCAN by VASP.", "cubic_cell_side_angstrom": 10.68, "positions_angstrom": {"Fe": [[4.74, 2.48, 3.35], [3.26, 4.11, 9.16], [4.67, 5.85, 10.32], [6.06, 2.73, 5.6], [9.74, 4.19, 0.16], [4.47, 4.6, 6.61], [8.56, 7.85, 2.17], [5.85, 1.79, 0.83], [5.45, 8.3, 9.97], [8.66, 0.21, 7.96], [3.35, 2.71, 5.36], [6.06, 6.86, 5.83], [7.15, 6.86, 8.99], [3.53, 6.78, 5.68], [10.63, 8.51, 0.33], [10.41, 1.72, 10.18], [1.64, 0.37, 0.19], [8.2, 7.24, 6.75], [10.67, 5.98, 1.98], [4.38, 10.18, 0.47], [2.74, 9.14, 4.65], [10.13, 10.41, 1.66], [9.67, 6.06, 8.66], [0.46, 10.09, 8.68], [6.43, 4.86, 4.43], [0.8, 1.57, 2.31], [8.99, 6.56, 0.19], [7.45, 0.57, 5.87], [4.69, 10.43, 2.9], [0.92, 6.0, 10.34], [10.48, 7.63, 6.9], [4.59, 9.92, 8.26], [10.5, 2.19, 7.67], [8.14, 5.15, 2.22], [4.35, 3.62, 0.82], [2.41, 3.54, 2.99], [3.87, 1.63, 10.02], [1.8, 1.94, 8.86], [0.66, 4.07, 8.95], [6.58, 6.67, 0.85], [2.8, 5.45, 1.05], [5.5, 3.07, 9.0], [2.42, 8.68, 7.24], [9.05, 8.56, 8.68], [3.88, 1.93, 7.54], [6.72, 9.13, 7.41], [8.43, 2.61, 6.6], [7.07, 3.04, 2.69], [7.78, 8.72, 10.66], [9.11, 9.44, 5.96], [2.63, 0.96, 3.96], [10.07, 3.56, 2.52], [1.08, 6.95, 5.09], [6.07, 8.72, 1.84], [2.69, 6.43, 3.33], [4.09, 7.63, 1.41], [3.31, 1.47, 1.68], [6.47, 10.55, 9.74], [0.42, 10.61, 4.14], [0.35, 8.27, 3.15], [8.69, 3.95, 4.57], [1.93, 0.64, 6.47], [5.09, 5.31, 2.31], [4.63, 7.98, 3.8], [4.48, 7.24, 7.96], [2.14, 4.81, 5.32], [8.75, 2.15, 1.16]], "P": [[5.58, 5.26, 8.43], [1.89, 3.45, 7.09], [0.65, 7.84, 8.89], [9.12, 9.51, 3.54], [6.13, 1.09, 7.68], [0.81, 9.16, 5.75], [1.72, 7.42, 1.41], [0.25, 4.95, 4.07], [4.13, 4.68, 4.3], [2.6, 10.58, 8.82], [6.42, 0.98, 3.85], [6.69, 6.84, 3.27], [9.08, 3.89, 8.55], [9.14, 10.51, 10.23], [9.86, 0.89, 6.01], [4.68, 8.71, 6.14]], "Ti": [[7.43, 0.01, 1.71], [7.05, 4.39, 0.04], [7.41, 4.83, 6.89], [4.69, 0.37, 5.54], [1.99, 6.04, 7.73], [7.84, 2.04, 9.46], [2.25, 9.71, 2.19], [2.8, 8.25, 9.97], [10.33, 4.87, 6.5], [6.89, 9.05, 4.51], [8.88, 1.35, 3.79], [1.63, 3.28, 0.51], [0.63, 2.58, 4.92], [9.0, 6.66, 4.47]]}}, "density": {"method": "The volume that VASP's r²SCAN gave after the learned potential's quench.", "known_error": "Against 31 measured amorphous metals it was 3% high on average, and its root-mean-square error in a change was 9%.", "g_per_cm3": 6.69}}